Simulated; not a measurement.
{"formula": "CoB2O4", "space_group": "C2/c", "property": "quasiparticle band gap", "method": {"name": "G₀W₀ from HSE06, without phonons or spin–orbit coupling, but for the values that name the coupling", "program": "VASP 6.6.1", "known_error": "In our tests on 15 magnetic insulators of 3d metals, G₀W₀ from HSE06 was within 0.45 eV of the measured gap, mostly an optical one, in five of divalent manganese, and 0.8 to 1.8 eV too wide in the others, but in one more, which r²SCAN leaves nearly without a gap, it was 1.1 eV too narrow."}, "notes": ["The d orbitals of Co are filled as in the ground state, but neither HSE06 nor G₀W₀ has a U.", "Whether the gap is direct is judged in the zone of the magnetic cell, which is twice as large as the crystal's primitive cell and folds its bands.", "Excitations within a partly filled d shell can absorb light far below this gap.", "VASP gives the quasiparticle levels, in the ground state's magnetic order, and our own scripts extrapolate them in k-points and basis and interpolate them between k-points.", "The remaining notes are on the crystal's structure and ground state.", "r²SCAN+U can choose the wrong magnetic order, or give one to a crystal that really has none."], "caution": "Some of these results are doubtful; see the notes after them.", "values": {"band_gap_eV": 5.09, "gap_type": "direct, or nearly so", "least_direct_gap_eV": 5.09, "numerical_error_eV": 0.23, "band_gap_with_spin_orbit_eV": 5.09, "band_gap_in_HSE06_eV": 4.27, "quasiparticle_weight_at_valence_top": 0.78, "quasiparticle_weight_at_conduction_bottom": 0.77}, "structure": {"cell": {"a": 9.354, "b": 5.616, "c": 4.429, "beta": 108.42}, "sites": [["Co", "4e", 0, 0.1568, 0.25], ["B", "8f", 0.1865, 0.3922, 0.875], ["O", "8f", 0.139, 0.4131, 0.533], ["O", "8f", 0.1448, 0.1527, 0.9781]], "relaxed_in": "r²SCAN+U (U = 2.3 eV on Co)", "starting_structure": "a calculated one from the Materials Project"}, "ground_state": {"method": "r²SCAN+U", "program": "our DFT code", "energy_above_hull_meV_per_atom": 47, "band_gap_eV": 3.14, "magnetic_order": "antiferromagnetic"}, "notes_on_the_results": {"notes": ["Other k-points, in another valley or along a flat band, lie so near an edge in energy that whether the gap is direct is too close to tell.", "By their charge within the atoms' spheres, the states at the top are 80% Co d and 13% O p, and those at the bottom 80% Co d. In these runs HSE06's own gap is 4.27 eV, and these two states lie 4.34 eV apart in it. The electrons' permittivity ε∞, in the RPA on HSE06's orbitals, is 3.0 on the finest mesh. The quasiparticles' weights Z are 0.78 at the top and 0.77 at the bottom.", "Convergence: meshes of 8 and 12 k-points, with the screening and the empty bands cut off at 100 eV, put the two edge states 5.51 eV apart. Extrapolating the mesh changes that by +0.01 eV, and extrapolating the basis by −0.42 eV. These steps are numerical, and only their sum is G₀W₀'s gap. The basis's effect was found by G₀W₀ from r²SCAN+U on a coarse mesh, in the chemical cell with parallel spins, with cutoffs of up to 400 eV, and carried to these states by a fit on their orbitals. The gap's numerical error is about ±0.23 eV, mostly from the basis.", "With spin–orbit coupling and the spins along c, the gap is 5.09 eV. The shifts are those of like states in self-consistent r²SCAN+U, at the edges' k-points and others near them in energy. That run has a U of 4 eV, starts from the collinear filling of the d orbitals, and tries no other."]}, "run_times": {"this_property": ["Our DFT code, r²SCAN+U single point with band energies (28 atoms, 216 k-points, bands at 4 k-points, spin-polarised): 25 s on 16 vCPUs (Intel Xeon)."]}}